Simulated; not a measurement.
{"material": "amorphous Si₈₉Zn₁₁ oxide", "family": "silicate glasses and oxynitrides", "design": {"base": "Si", "second": "Zn", "second_percent": 11, "third": null, "third_percent": 0, "fourth": null, "fourth_percent": 0, "nitrogen": 0}, "nominal_atomic_percent": {"O": 65.4, "Si": 30.8, "Zn": 3.81}, "method": "One cell of this glass, which learned potentials quenched from the melt and DFT then relaxed. One cell's values scatter about the glass's. Springs kept the hot anions from pairing. So fast a quench leaves more disorder than a real glass has, and the composition may really crystallise or unmix. VASP then calculated the cells in r²SCAN+rVV10 at one k-point, without spin. A cell counts as relaxed if no force is over 0.15 eV/Å. A learned potential proposes how the ions follow a strain or a field, and directions in which it slides are pinned. That can leave one cell's modulus a fifth too high. The moduli are Voigt's averages, an upper bound. Neighbours are counted within 1.32 times the cation's usual distance to its three nearest anions, and their means are over the cations. The mean bond length averages each kind of bond's median. The formation energy is from the elements' crystals and molecules, whose runs had their own cutoff and k-meshes, with no correction. The electrons' responses are plain r²SCAN's. The spectrum is of independent electrons on a finer mesh, with the empty bands raised by HSE06's shift. Tauc's line is fitted where α is 30,000 to 200,000 per cm, and no gap is given where it ends well below the cells' lowest transitions. The index is at 633 nm, from ε∞ in a finite field, with that spectrum's dispersion.", "check_against_measurements": {"summary": "Against measurements on dense films and bulk glasses of oxides and oxynitrides, this method's mean error, and its root-mean-square error in a change, were: density 1% low and 5% (45 cases); Young's modulus 18% low and 21% (29 cases); index 1% high and 3% (34 cases); dielectric constant κ 3% low and 37% (76 cases); Tauc gap 13% low and 23% (31 cases, and 1 with no value). Over amorphous materials of all sorts, they were 1% high and 2% for 50 bond lengths, and 1% high and 13% for 53 coordination numbers. No formation energy or thermal conductivity was compared.", "properties": {"density": {"bar": "met", "least_change_taken_as_resolved": "12%"}, "Young's modulus": {"bar": "missed, with an error in a change of 21% (23% among films), against a bar of 11% and 64% for predicting no change", "least_change_taken_as_resolved": "26%"}, "refractive index": {"bar": "missed, with an error in a change of 4.1% among films, against a bar of 3.5% and 19% for predicting no change", "least_change_taken_as_resolved": "7%"}, "dielectric constant κ": {"bar": "missed, with an error in a change of 37% (45% among films), against a bar of 15% and 90% for predicting no change", "least_change_taken_as_resolved": "57%"}, "Tauc gap": {"bar": "missed, with an error in a change of 23%, against a bar of 9% and 39% for predicting no change", "least_change_taken_as_resolved": "26%"}, "mean bond length": {"bar": "missed, with an error in a change of 2.7% among films, against a bar of 2% and 22% for predicting no change", "least_change_taken_as_resolved": "4%"}, "mean coordination number": {"bar": "missed, with an error in a change of 13% (15% among films), against a bar of 10% and 69% for predicting no change", "least_change_taken_as_resolved": "17%"}}}, "atoms_in_the_cell": {"O": 65, "Si": 31, "Zn": 3}, "density_g_per_cm3": 2.271, "youngs_modulus_gpa": 47.936, "mean_coordination": 3.882, "mean_bond_length_angstrom": 1.633, "formation_energy_ev_per_atom": -2.879, "static_dielectric_constant": 4.174, "refractive_index": 1.461, "tauc_gap_ev": 6.202, "bulk_modulus_gpa": 34.893, "shear_modulus_gpa": 18.857, "electronic_dielectric_constant": 2.112, "hse06_gap_between_levels_at_gamma_ev": 6.001, "failures": [], "structure_from_the_learned_potential": {"cubic_cell_side_angstrom": 11.576, "positions_angstrom": {"O": [[6.081, 1.168, 4.919], [7.622, 10.106, 6.63], [8.797, 8.917, 4.605], [7.486, 2.864, 0.42], [9.941, 3.092, 10.846], [6.069, 9.773, 2.668], [0.271, 9.24, 9.011], [4.246, 10.439, 10.151], [1.793, 6.84, 3.765], [1.423, 8.244, 5.86], [4.386, 9.308, 0.834], [5.413, 8.674, 7.337], [0.32, 4.368, 9.662], [7.809, 4.628, 2.264], [4.158, 3.507, 4.538], [0.723, 1.936, 10.256], [2.152, 1.583, 2.034], [2.929, 4.868, 9.47], [4.522, 0.259, 1.7], [2.913, 2.273, 8.818], [4.145, 7.907, 3.093], [2.399, 8.634, 10.777], [6.371, 10.824, 0.12], [0.171, 1.0, 5.482], [6.878, 6.715, 6.732], [3.591, 4.056, 7.087], [6.637, 10.291, 9.046], [8.818, 3.948, 7.334], [6.659, 7.165, 2.508], [8.274, 2.627, 5.087], [9.016, 0.746, 11.52], [0.546, 3.446, 0.755], [1.102, 6.472, 10.655], [11.501, 0.09, 8.019], [11.096, 11.062, 10.646], [5.49, 3.457, 2.212], [7.517, 1.885, 2.79], [6.263, 1.962, 7.411], [8.528, 6.307, 4.144], [6.075, 5.191, 4.091], [10.156, 10.547, 6.086], [1.316, 6.352, 7.997], [3.849, 1.6, 6.214], [11.247, 1.073, 1.278], [10.876, 7.237, 4.769], [10.265, 10.315, 1.452], [7.783, 2.34, 9.561], [4.273, 6.665, 5.97], [5.256, 11.176, 6.942], [1.902, 11.403, 9.532], [2.376, 10.866, 0.602], [0.234, 8.328, 0.736], [3.18, 1.521, 11.242], [6.019, 8.299, 4.83], [10.734, 3.407, 5.595], [5.615, 1.006, 9.833], [9.83, 7.912, 2.441], [2.455, 7.011, 1.253], [0.414, 9.073, 3.293], [0.228, 2.665, 3.33], [5.25, 3.52, 9.182], [9.608, 1.438, 6.957], [8.352, 11.553, 4.478], [1.755, 3.109, 5.454], [3.727, 5.335, 2.75]], "Si": [[9.346, 2.89, 6.281], [5.711, 8.283, 3.26], [9.491, 7.599, 3.999], [3.044, 6.794, 2.725], [8.688, 10.282, 5.439], [7.291, 5.836, 3.214], [6.254, 10.028, 7.486], [3.304, 9.82, 11.311], [3.704, 3.683, 8.681], [10.989, 8.957, 1.966], [0.384, 10.796, 9.305], [2.207, 1.365, 9.947], [0.652, 2.216, 1.843], [10.777, 0.366, 6.635], [3.313, 3.066, 5.816], [3.08, 0.692, 1.061], [4.838, 4.375, 3.394], [11.545, 3.259, 10.79], [8.577, 2.228, 10.981], [1.521, 7.614, 0.097], [1.426, 5.526, 9.409], [5.761, 11.02, 10.189], [5.371, 1.083, 6.365], [0.342, 2.53, 4.938], [6.262, 2.231, 9.018], [5.605, 7.507, 6.208], [7.08, 3.195, 1.931], [7.569, 1.39, 4.326], [5.392, 10.466, 1.378], [10.398, 11.573, 0.418], [0.752, 7.909, 4.423]], "Zn": [[2.649, 6.609, 6.686], [7.753, 5.253, 6.9], [0.666, 8.29, 7.563]]}}, "structure_relaxed_by_dft": {"cubic_cell_side_angstrom": 11.549, "positions_angstrom": {"O": [[6.057, 1.139, 4.89], [7.603, 10.071, 6.608], [8.789, 8.886, 4.588], [7.454, 2.852, 0.396], [9.918, 3.085, 10.828], [6.073, 9.756, 2.667], [0.263, 9.219, 8.997], [4.246, 10.422, 10.122], [1.799, 6.817, 3.753], [1.426, 8.208, 5.856], [4.383, 9.299, 0.831], [5.388, 8.646, 7.335], [0.31, 4.359, 9.625], [7.794, 4.604, 2.252], [4.122, 3.495, 4.511], [0.735, 1.937, 10.243], [2.145, 1.597, 2.039], [2.923, 4.865, 9.452], [4.517, 0.268, 1.716], [2.921, 2.271, 8.792], [4.142, 7.9, 3.085], [2.393, 8.629, 10.736], [6.366, 10.818, 0.123], [0.167, 1.002, 5.471], [6.858, 6.698, 6.727], [3.593, 4.058, 7.066], [6.641, 10.268, 9.028], [8.784, 3.926, 7.348], [6.652, 7.144, 2.506], [8.227, 2.622, 5.085], [8.987, 0.737, 11.487], [0.548, 3.463, 0.757], [1.093, 6.46, 10.626], [11.483, 0.104, 8.014], [11.084, 11.042, 10.641], [5.474, 3.428, 2.199], [7.512, 1.868, 2.77], [6.239, 1.964, 7.372], [8.508, 6.272, 4.149], [6.06, 5.159, 4.081], [10.145, 10.506, 6.083], [1.307, 6.343, 7.968], [3.822, 1.59, 6.191], [11.211, 1.089, 1.284], [10.86, 7.196, 4.76], [10.23, 10.296, 1.47], [7.78, 2.324, 9.512], [4.255, 6.647, 5.93], [5.236, 11.144, 6.934], [1.911, 11.375, 9.516], [2.372, 10.85, 0.611], [0.231, 8.323, 0.727], [3.191, 1.524, 11.222], [6.016, 8.287, 4.829], [10.688, 3.403, 5.602], [5.604, 1.013, 9.797], [9.813, 7.867, 2.43], [2.457, 7.014, 1.239], [0.409, 9.051, 3.293], [0.215, 2.684, 3.332], [5.253, 3.53, 9.157], [9.565, 1.415, 6.939], [8.35, 11.523, 4.467], [1.732, 3.124, 5.468], [3.728, 5.325, 2.716]], "Si": [[9.301, 2.874, 6.279], [5.709, 8.268, 3.258], [9.474, 7.56, 3.992], [3.047, 6.782, 2.708], [8.678, 10.248, 5.426], [7.276, 5.808, 3.209], [6.239, 9.998, 7.472], [3.299, 9.811, 11.281], [3.705, 3.686, 8.66], [10.956, 8.934, 1.965], [0.389, 10.775, 9.297], [2.216, 1.366, 9.926], [0.645, 2.233, 1.847], [10.755, 0.36, 6.627], [3.295, 3.061, 5.802], [3.078, 0.704, 1.074], [4.821, 4.353, 3.374], [11.52, 3.259, 10.768], [8.556, 2.217, 10.942], [1.516, 7.609, 0.086], [1.417, 5.516, 9.379], [5.761, 11.004, 10.163], [5.344, 1.07, 6.336], [0.328, 2.538, 4.938], [6.255, 2.234, 8.978], [5.583, 7.488, 6.196], [7.063, 3.174, 1.912], [7.548, 1.376, 4.308], [5.391, 10.453, 1.383], [10.369, 0.002, 0.431], [0.757, 7.881, 4.413]], "Zn": [[2.623, 6.583, 6.637], [7.736, 5.238, 6.891], [0.659, 8.267, 7.553]]}}, "run_times": ["melt and quench on the learned potential PET-MAD-S 1.6 (with VASP's single points, to correct its pressure), 6 runs (99 to 101 atoms): 4,274 to 8,069 s each on 4 vCPUs (AMD EPYC, Intel Xeon).", "r²SCAN+rVV10 relaxation in VASP, 6 runs (99 to 101 atoms): 406 to 1,945 s each on 16 vCPUs (AMD EPYC, Intel Xeon).", "r²SCAN response to a field in VASP, 3 runs (99 to 101 atoms): 728 to 1,849 s each on 16 vCPUs (AMD EPYC, Intel Xeon).", "r²SCAN+rVV10 force constants in VASP, 3 runs (99 to 101 atoms): 1,270 to 1,451 s each on 16 vCPUs (AMD EPYC, Intel Xeon).", "r²SCAN+rVV10 elastic constants in VASP, 5 runs (99 to 101 atoms): 1,558 to 3,225 s each on 16 vCPUs (AMD EPYC, Intel Xeon).", "HSE06 levels in VASP, 3 runs (99 to 101 atoms): 176 to 224 s each on 16 vCPUs (AMD EPYC).", "r²SCAN optical spectrum in VASP, 3 runs (99 to 101 atoms): 376 to 654 s each on 16 vCPUs (AMD EPYC, Intel Xeon).", "r²SCAN response to a field in VASP (again, by damped steps, as the Born charges had missed their sum rule) (101 atoms): 3,286 s on 16 vCPUs (AMD EPYC)."]}